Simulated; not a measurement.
{"formula": "Mg2TeSe", "space_group": "R3m", "property": "phonon spectrum", "method": {"name": "harmonic phonons by finite displacements in r²SCAN+rVV10", "program": "The DFT code for the forces and phonopy 4.13 for the interpolation, with our own scripts for the force constants and sums", "known_error": "In our tests of r²SCAN on insulators without moments, the highest optical frequency at Γ, without any longitudinal shift, was typically 1.3% from the measured one (91 crystals) and the entropy at 298 K 1.2% (62), with nine in ten within about 6 and 4%, but one soft polar mode was 30% too low."}, "notes": ["The force constants are from frozen waves at 8 distinct wavevectors, on a superlattice that is at least 17 Å across.", "The LO–TO splitting is from Born charges and ε∞ found by perturbation theory with r²SCAN.", "The optical frequencies at Γ are without the shift of the longitudinal modes.", "The sums over the modes are given whether or not the crystal survives to each temperature, and leave out anharmonicity and thermal expansion.", "An instability between the calculated wavevectors could be missed, as could a weak one to a uniform strain.", "The Debye temperature is that of a Debye spectrum with the same mean frequency, and can lie far from the usual one, which rests on the sound waves.", "The dispersion's lines are in the reciprocal axes of the conventional cell, and run from Γ up to the wave that doubles the primitive cell. A point with * is interpolated, which is least sure for the lowest branches, and can make a real mode imaginary. At ζ = 0 the longitudinal modes have their shift for that direction.", "Wavevectors q are in the reciprocal axes of the conventional cell.", "The values leave out spin–orbit coupling.", "The remaining notes are on the crystal's structure and ground state.", "The gap in r²SCAN+rVV10 is typically 20 to 30% too narrow, by our tests.", "With spin–orbit coupling a gap in r²SCAN+rVV10 is usually too narrow, so it needn't be nearer the real one than the gap without."], "caution": "The crystal's structure or ground state is in some doubt; see the notes after the results.", "values": {"has_imaginary_modes": false, "highest_frequency_cm-1": 329, "optical_frequencies_at_gamma_cm-1": [48, 48, 145, 245, 245, 251, 259, 259, 304], "highest_longitudinal_frequency_at_gamma_cm-1": 329, "frequencies_at_zone_boundary_cm-1": {"q = (0, 0, 3/2)": [32, 32, 42, 42, 88, 110, 244, 244, 258, 258, 290, 326], "q = (0, 1/2, 1)": [43, 45, 68, 76, 140, 154, 235, 236, 258, 262, 293, 306], "q = (1/2, 0, 1/2)": [50, 76, 78, 84, 130, 146, 235, 238, 257, 264, 284, 297]}, "dispersion_cm-1": {"(ζ, 0, 0)": {"ζ = 0": [0, 0, 0, 48, 48, 145, 245, 251, 251, 259, 304, 312], "ζ = 3/8*": [46, 57, 73, 88, 126, 142, 236, 238, 257, 263, 289, 297], "ζ = 3/4": [46, 53, 63, 81, 104, 126, 239, 241, 257, 260, 288, 313], "ζ = 9/8*": [26, 46, 54, 60, 76, 123, 243, 248, 257, 258, 292, 318], "ζ = 3/2": [43, 45, 68, 76, 140, 154, 235, 236, 258, 262, 293, 306]}, "(ζ, ζ, 0)": {"ζ = 0": [0, 0, 0, 48, 48, 145, 245, 251, 251, 259, 304, 312], "ζ = 1/6*": [37, 59, 77, 81, 105, 138, 239, 243, 259, 261, 287, 299], "ζ = 1/4": [51, 76, 83, 99, 127, 141, 237, 240, 256, 263, 280, 290], "ζ = 1/3*": [59, 71, 80, 110, 133, 145, 236, 238, 253, 264, 279, 290], "ζ = 1/2": [43, 45, 68, 76, 140, 154, 235, 236, 258, 262, 293, 306]}, "(0, 0, ζ)": {"ζ = 0": [0, 0, 0, 48, 48, 145, 245, 245, 259, 259, 285, 329], "ζ = 3/8*": [8, 8, 28, 48, 48, 142, 245, 245, 259, 259, 286, 328], "ζ = 3/4*": [18, 18, 47, 47, 54, 133, 245, 245, 259, 259, 288, 327], "ζ = 9/8*": [27, 27, 45, 45, 76, 120, 244, 244, 259, 259, 290, 326], "ζ = 3/2": [32, 32, 42, 42, 88, 110, 244, 244, 258, 258, 290, 326]}}, "density_of_states": {"bin_width_cm-1": 20, "percent_of_modes": [0, 2, 11, 14, 6, 3, 9, 4, 0, 0, 0, 11, 16, 7, 12, 4, 0]}, "mean_frequency_cm-1": 175, "mean_frequency_by_element_cm-1": {"Mg": 237, "Te": 98, "Se": 128}, "debye_temperature_of_the_mean_frequency_K": 335, "widest_gap_cm-1": 81, "branch_groups": [{"branches": 6, "range_cm-1": [0, 154], "kinetic_energy_percent": {"Te": 44, "Se": 41, "Mg": 15}}, {"branches": 4, "range_cm-1": [235, 264], "kinetic_energy_percent": {"Mg": 82, "Se": 11}}, {"branches": 2, "range_cm-1": [278, 329], "kinetic_energy_percent": {"Mg": 92}}], "zero_point_energy_meV_per_atom": 32.5, "vibrational_free_energy_meV_per_atom": {"50 K": 32, "100 K": 27, "200 K": 6, "298 K": -26, "600 K": -164, "1000 K": -408}, "vibrational_entropy_J_per_K_mol_atoms": {"50 K": 5.4, "100 K": 13.3, "200 K": 26.2, "298 K": 35.1, "600 K": 51.8, "1000 K": 64.4}, "isochoric_heat_capacity_J_per_K_mol_atoms": {"50 K": 8.2, "100 K": 15.1, "200 K": 21.3, "298 K": 23.2, "600 K": 24.5, "1000 K": 24.8}, "isochoric_specific_heat_at_298_K_J_per_g_K": 0.363, "mean_on_site_force_constant_N_per_m": {"Mg": 88, "Te": 106, "Se": 98}, "rms_displacement_along_one_axis_at_298_K_Å": {"Mg": 0.134, "Te": 0.127, "Se": 0.121}, "rms_displacement_along_one_axis_at_0_K_Å": {"Mg": 0.062, "Te": 0.044, "Se": 0.047}, "rms_displacement_by_axis_at_298_K_Å": {"Mg": {"c": 0.132, "perpendicular to c": 0.135}, "Te": {"c": 0.124, "perpendicular to c": 0.129}, "Se": {"c": 0.121, "perpendicular to c": 0.12}}}, "structure": {"cell": {"a": 4.368, "c": 21.47}, "sites": [["Mg", "3a", 0, 0, 0], ["Mg", "3a", 0, 0, 0.4874], ["Te", "3a", 0, 0, 0.617], ["Se", "3a", 0, 0, 0.1196]], "relaxed_in": "r²SCAN+rVV10", "starting_structure": "a calculated one from the Materials Project"}, "ground_state": {"method": "r²SCAN+rVV10", "program": "dft", "energy_above_hull_meV_per_atom": 38, "magnetic_order": "none"}, "notes_on_the_results": {"notes": ["The zone's boundary is listed only where a wave doubles the cell. The softest mode there has 72% of its kinetic energy on Te, 17% on Mg and 11% on Se, and moves the atoms mostly perpendicular to c.", "The remaining notes are on the crystal's structure and ground state.", "Another structure of this formula, one from Alexandria in space group I-42d, lies 16 meV per atom below the crystal."]}, "run_times": {"this_property": ["r²SCAN+rVV10 single point, 9 runs (4 atoms, 256 k-points): 9 to 19 s each on 4 vCPUs (AMD EPYC), summing to 2.5 min.", "r²SCAN+rVV10 single point, 49 runs: from 11 s (8 atoms, 128 k-points) to 27 s (16 atoms, 64 k-points) on 16 vCPUs (AMD EPYC), summing to 14 min.", "r²SCAN DFPT permittivity and Born charges with their ground state (4 atoms, 108 k-points, further k-points of its own for the field's response): 17 s on 4 vCPUs (AMD EPYC 9R45).", "phonopy, phonon spectrum and thermal properties from given force constants (4 atoms): 2 s on 4 vCPUs (Intel Xeon).", "phonopy, phonon density of states from given force constants (4 atoms): 2 s on 4 vCPUs (Intel Xeon).", "phonopy, phonon dispersion from given force constants (4 atoms): 2 s on 4 vCPUs (Intel Xeon).", "Together these used 4.0 vCPU-hours."]}}